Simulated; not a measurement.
{"formula": "BaPH", "space_group": "R3m", "property": "phonon spectrum", "method": {"name": "harmonic phonons by finite displacements in r²SCAN", "program": "The DFT code for the forces and phonopy 4.13 for the interpolation, with our own scripts for the force constants and sums", "known_error": "In our tests of r²SCAN on insulators without moments, the highest optical frequency at Γ, without any longitudinal shift, was typically 1.3% from the measured one (91 crystals) and the entropy at 298 K 1.2% (62), with nine in ten within about 6 and 4%, but one soft polar mode was 30% too low."}, "notes": ["The force constants are from frozen waves at 13 distinct wavevectors, on a superlattice that is at least 18 Å across.", "The LO–TO splitting is from Born charges and ε∞ found by perturbation theory with r²SCAN.", "The optical frequencies at Γ are without the shift of the longitudinal modes.", "The sums over the modes are given whether or not the crystal survives to each temperature, and leave out anharmonicity and thermal expansion.", "An instability between the calculated wavevectors could be missed, as could a weak one to a uniform strain.", "The Debye temperature is that of a Debye spectrum with the same mean frequency, and can lie far from the usual one, which rests on the sound waves.", "The dispersion's lines are in the reciprocal axes of the conventional cell, and run from Γ up to the wave that doubles the primitive cell. A point with * is interpolated, which is least sure for the lowest branches, and can make a real mode imaginary. At ζ = 0 the longitudinal modes have their shift for that direction.", "Wavevectors q are in the reciprocal axes of the conventional cell."], "values": {"has_imaginary_modes": false, "highest_frequency_cm-1": 2219, "optical_frequencies_at_gamma_cm-1": [133, 146, 146, 513, 513, 2210], "highest_longitudinal_frequency_at_gamma_cm-1": 2215, "frequencies_at_zone_boundary_cm-1": {"q = (0, 1/2, 1)": [59, 61, 92, 142, 150, 168, 475, 527, 2214], "q = (1/2, 0, 1/2)": [65, 66, 116, 152, 156, 197, 494, 512, 2213], "q = (0, 0, 3/2)": [74, 74, 113, 144, 144, 208, 473, 473, 2219]}, "dispersion_cm-1": {"(ζ, 0, 0)": {"ζ = 0": [0, 0, 0, 133, 146, 219, 513, 515, 2210], "ζ = 3/8*": [55, 63, 95, 148, 153, 201, 502, 504, 2212], "ζ = 3/4": [65, 70, 100, 150, 154, 193, 486, 492, 2216], "ζ = 9/8*": [62, 67, 97, 142, 148, 203, 478, 491, 2218], "ζ = 3/2": [59, 61, 92, 142, 150, 168, 475, 527, 2214]}, "(ζ, ζ, 0)": {"ζ = 0": [0, 0, 0, 133, 146, 219, 513, 515, 2210], "ζ = 1/6*": [42, 55, 81, 143, 153, 207, 505, 509, 2211], "ζ = 1/4": [59, 68, 101, 149, 157, 193, 492, 510, 2212], "ζ = 1/3*": [68, 77, 97, 152, 161, 178, 482, 515, 2213], "ζ = 1/2": [59, 61, 92, 142, 150, 168, 475, 527, 2214]}, "(0, 0, ζ)": {"ζ = 0": [0, 0, 0, 146, 146, 212, 513, 513, 2215], "ζ = 3/8*": [29, 29, 42, 145, 145, 212, 507, 507, 2216], "ζ = 3/4": [54, 54, 77, 144, 144, 211, 491, 491, 2218], "ζ = 9/8*": [69, 69, 103, 143, 143, 210, 478, 478, 2219], "ζ = 3/2": [74, 74, 113, 144, 144, 208, 473, 473, 2219]}}, "density_of_states": {"bin_width_cm-1": 200, "percent_of_modes": [64, 2, 22, 0, 0, 0, 0, 0, 0, 0, 0, 11]}, "mean_frequency_cm-1": 436, "mean_frequency_by_element_cm-1": {"Ba": 80, "P": 180, "H": 1047}, "debye_temperature_of_the_mean_frequency_K": 835, "widest_gap_cm-1": 1683, "branch_groups": [{"branches": 3, "range_cm-1": [0, 116], "kinetic_energy_percent": {"Ba": 94}}, {"branches": 3, "range_cm-1": [133, 219], "kinetic_energy_percent": {"P": 93}}, {"branches": 2, "range_cm-1": [473, 527], "kinetic_energy_percent": {"H": 99}}, {"branches": 1, "range_cm-1": [2210, 2219], "kinetic_energy_percent": {"H": 97}}], "zero_point_energy_meV_per_atom": 81.0, "vibrational_free_energy_meV_per_atom": {"50 K": 80, "100 K": 76, "200 K": 58, "298 K": 32, "600 K": -87, "1000 K": -296}, "vibrational_entropy_J_per_K_mol_atoms": {"50 K": 4.3, "100 K": 11.6, "200 K": 22.3, "298 K": 29.7, "600 K": 44.3, "1000 K": 55.8}, "isochoric_heat_capacity_J_per_K_mol_atoms": {"50 K": 7.6, "100 K": 13.1, "200 K": 17.6, "298 K": 19.6, "600 K": 21.8, "1000 K": 23.2}, "isochoric_specific_heat_at_298_K_J_per_g_K": 0.348, "mean_on_site_force_constant_N_per_m": {"Ba": 60, "P": 140, "H": 104}, "rms_displacement_along_one_axis_at_298_K_Å": {"Ba": 0.111, "P": 0.117, "H": 0.199}, "rms_displacement_along_one_axis_at_0_K_Å": {"Ba": 0.042, "P": 0.061, "H": 0.164}, "rms_displacement_by_axis_at_298_K_Å": {"Ba": {"c": 0.111, "perpendicular to c": 0.111}, "P": {"c": 0.115, "perpendicular to c": 0.118}, "H": {"c": 0.143, "perpendicular to c": 0.222}}}, "structure": {"cell": {"a": 4.924, "c": 10.667}, "sites": [["Ba", "3a", 0, 0, 0], ["P", "3a", 0, 0, 0.4968], ["H", "3a", 0, 0, 0.3617]], "relaxed_in": "r²SCAN", "starting_structure": "a calculated one from the Open Quantum Materials Database"}, "ground_state": {"method": "r²SCAN", "program": "dft", "energy_above_hull_meV_per_atom": 0, "magnetic_order": "none"}, "notes_on_the_results": {"notes": ["The zone's boundary is listed only where a wave doubles the cell. The softest mode there has 86% of its kinetic energy on Ba and 13% on P, and moves the atoms mostly perpendicular to c.", "The remaining notes are on the crystal's structure and ground state.", "At its size, the gap in r²SCAN is typically 20 to 40% too narrow, by our tests, and can be under half the real one."]}, "run_times": {"this_property": ["r²SCAN single point, 22 runs: from 5 s (3 atoms, 8×8×8 k-mesh) to 10 s (6 atoms, 256 k-points) on 4 vCPUs (AMD EPYC), summing to 3.0 min.", "r²SCAN single point, 52 runs (12 atoms, 128 k-points): 8 to 33 s each on 16 vCPUs (Intel Xeon), summing to 11 min.", "r²SCAN DFPT permittivity and Born charges with their ground state (3 atoms, 7×7×7 k-mesh, further k-points of its own for the field's response): 8 s on 4 vCPUs (AMD EPYC).", "phonopy, phonon spectrum and thermal properties from given force constants (3 atoms): 2 s on 4 vCPUs (AMD EPYC).", "phonopy, phonon density of states from given force constants (3 atoms): 2 s on 4 vCPUs (AMD EPYC).", "phonopy, phonon dispersion from given force constants (3 atoms): 2 s on 4 vCPUs (AMD EPYC).", "Together these used 3.2 vCPU-hours."]}}